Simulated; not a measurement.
{"formula": "TiTa3Mn4", "space_group": "P4/mmm", "property": "plasma frequency and Fermi velocity", "method": {"name": "r²SCAN", "program": "The DFT code and BoltzTraP2 26.3.1", "known_error": "In our tests on 28 metals, its plasma frequencies missed the measured ones by 13% in the median and were mostly too high, most of all in the magnets Fe and FeSn, at 1.7 and 2.6 times the measured."}, "notes": ["BoltzTraP2 interpolated the bands from 7920 irreducible k-points. The sums over the Fermi surface are at 300 K, without spin–orbit coupling. The plasma frequency is Drude's, unscreened. All electrons are taken to have one mean free path λ, which isn't calculated. Correlations that make electrons heavier are left out.", "These are the figures of the magnetic order that is given, and can change much with that order."], "caution": "The crystal's structure or ground state is in some doubt; see the notes after the results.", "values": {"plasma_frequency_eV": 4.66, "rms_fermi_velocity_1e5_m_per_s": 4.62, "resistivity_times_mean_free_path_1e-16_ohm_m2": 12.8, "lowest_plasma_frequency_eV": 4.47, "highest_plasma_frequency_eV": 4.75, "resistivity_times_mean_free_path_along_best_axis_1e-16_ohm_m2": 12.4, "resistivity_times_mean_free_path_along_worst_axis_1e-16_ohm_m2": 13.5, "spin_polarisation_of_current_percent": -7}, "structure": {"cell": {"a": 3.03, "c": 12.092}, "sites": [["Ti", "1a", 0, 0, 0], ["Ta", "1b", 0, 0, 0.5], ["Ta", "2g", 0, 0, 0.2464], ["Mn", "2h", 0.5, 0.5, 0.1241], ["Mn", "2h", 0.5, 0.5, 0.3747]], "relaxed_in": "r²SCAN", "starting_structure": "a calculated one from the Alexandria database"}, "ground_state": {"method": "r²SCAN", "program": "dft", "energy_above_hull_meV_per_atom": 13, "magnetic_order": "ferrimagnetic", "kind_of_order_is_decided_in_this_method": false}, "notes_on_the_results": {"notes": ["The plasma frequency is 4.75 eV in the ab plane and 4.47 along c, with a root mean square of 4.66.", "The resistivity times λ is 12.4 × 10⁻¹⁶ Ω m² in the ab plane and 13.5 along c, with a harmonic mean of 12.8.", "The mean plasma frequency is 3.17 eV for the majority spin and 3.42 eV for the minority spin, which add in squares. In these sums the two spins have 0.12 and 0.42 states per eV and atom, with root-mean-square velocities of 6.74 and 3.83 × 10⁵ m/s. With one relaxation time, the current's spin polarisation is 7%, in favour of the minority spin.", "The remaining notes are on the crystal's structure and ground state.", "The magnetic order is undecided, since the lowest states are too close to rank with confidence. DFT often gives a metal weak moments that the real one lacks, so this one's may not be real."]}, "run_times": {"this_property": ["r²SCAN single point with band energies, 25 runs (8 atoms, 784 k-points, spin-polarised): from 14 s (bands at 84 k-points) to 29 s (bands at 720 k-points) on 16 vCPUs (AMD EPYC), summing to 9.9 min.", "BoltzTraP2, band interpolation and Boltzmann transport, 5 runs (8 atoms): from 8 s (15 bands, 84 irreducible k-points) to 67 s (16 bands, 2,976 irreducible k-points) on 4 vCPUs (Intel Xeon), summing to 1.8 min.", "BoltzTraP2, band interpolation and Boltzmann transport (8 atoms, 16 bands, 7,920 irreducible k-points): 6.0 min on 32 vCPUs (AMD EPYC).", "Together these used 6.0 vCPU-hours."]}}